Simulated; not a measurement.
{"formula": "Ti3GaC", "space_group": "P4/mbm", "property": "relaxed structure and formation energy", "method": {"name": "r²SCAN", "program": "dft", "known_error": "On alloys and other crystals with few anions or none in our tests, it missed measured formation enthalpies by 0.05 eV per atom and volumes by 1.5% on average. Its competing phases and elements may have used one too. Put on one zero, their energies agreed within 0.13 meV per atom in nine of ten, but about one magnetic run in fifty ended in another state."}, "notes": ["A learned potential took the relaxation's first steps, and DFT finished it. No distortion of lower symmetry was looked for, except any that an order of spins or orbitals brings, so the crystal may be unstable against one.", "The hull is built from a list of measured and predicted phases of these elements, in the same method. Most of those were relaxed by a learned potential and then loosely by DFT, which in a few left the potential's cell as it was.", "In our tests the cohesive energies of 22 transition metals missed by 0.4 eV per atom on average, and a compound carries its elements' errors in proportion.", "The states at the Fermi level are averaged over about 0.1 eV.", "A label such as Ti1 counts that element's sites, in the structure's order.", "The formation energy is relative to ω-Ti (lower in r²SCAN than its usual form), α-Ga and graphite."], "values": {"formation_energy_eV_per_atom": -0.71, "energy_above_hull_meV_per_atom": 47, "cohesive_energy_eV_per_atom": 5.61, "band_gap_eV": 0.0, "states_at_fermi_level_per_eV_per_atom": 0.54, "unenhanced_sommerfeld_coefficient_mJ_per_K2_per_mol_of_atoms": 1.27, "density_g_per_cm3": 5.26, "volume_Å3_per_atom": 14.23, "magnetic_order": "none", "dimensions_of_bonding": 3, "is_polar": false, "nearest_neighbours_Å": {"Ti–C": 2.08, "Ti–Ga": 2.76}, "neighbours": {"Ti1": "2 C at 2.09 Å (180° apart), 4 Ga at 2.91 Å and 8 Ti at 2.95 Å", "Ti2": "2 C at 2.08 Å (166° apart), 4 Ga (2 at 2.76 and 2 at 3.12 Å) and 8 Ti (4 at 2.94 and 4 at 2.95 Å)", "Ga": "12 Ti (4 at 2.76, 4 at 2.91 and 4 at 3.12 Å)", "C": "6 Ti (4 at 2.08 and 2 at 2.09 Å) [CTi₆ octahedron]"}, "lowest_mixture_of_other_formulas": [{"formula": "Ti5Ga3", "space_group": "I4/mcm", "share_of_atoms": 0.457, "formation_energy_eV_per_atom": -0.507, "structure_is_from": "the Materials Project"}, {"formula": "Ti3C2", "space_group": "Fddd", "share_of_atoms": 0.429, "formation_energy_eV_per_atom": -0.903, "structure_is_from": "Alexandria"}, {"formula": "Ti2GaC", "space_group": "P6_3/mmc", "share_of_atoms": 0.114, "formation_energy_eV_per_atom": -0.852, "structure_is_from": "the Materials Project"}], "energy_above_that_mixture_meV_per_atom": 6}, "structure": {"cell": {"a": 5.828, "c": 4.189}, "sites": [["Ti", "2a", 0, 0, 0], ["Ti", "4h", 0.219, 0.719, 0.5], ["Ga", "2d", 0, 0.5, 0], ["C", "2b", 0, 0, 0.5]], "relaxed_in": "r²SCAN", "before_relaxation": {"source": "a calculated one from the Alexandria database", "space_group": "P4/mbm", "cell": {"a": 5.863, "c": 4.197}, "sites": [["Ti", "2a", 0, 0, 0], ["Ti", "4h", 0.223, 0.723, 0.5], ["Ga", "2d", 0, 0.5, 0], ["C", "2b", 0, 0, 0.5]]}}, "notes_on_the_results": {"notes": ["The crystal lies 47 meV per atom above another structure of this formula, one from OQMD in space group Cmcm. That structure has a formation energy of −0.757 eV per atom and 14.1 Å³ per atom, and is listed with 10 atoms in its primitive cell. On its own mesh of k-points, that structure's gap is zero in r²SCAN.", "No lower state came from starting with parallel or opposed spins."]}, "run_times": {"relaxation_and_ground_state": ["The learned potential PET-MAD, first guess at the structure, which DFT may not use (10 atoms): 10 s on 4 vCPUs (Intel Xeon).", "r²SCAN single point, 9 runs: from 8 s (10 atoms, 216 k-points, light settings) to 35 s (20 atoms, 108 k-points, spin-polarised, light settings) on 4 vCPUs (AMD EPYC), summing to 2.7 min.", "r²SCAN single point, 2 runs (10 atoms, 216 k-points, spin-polarised, light settings): 12 to 15 s each on 16 vCPUs (AMD EPYC).", "r²SCAN relaxation (10 atoms, 300 k-points, 5 steps): 7 s on 16 vCPUs (AMD EPYC).", "r²SCAN single point with band energies (10 atoms, 300 k-points, bands at 163 k-points): 7 s on 16 vCPUs (AMD EPYC).", "Together these used 22 vCPU-minutes."]}}